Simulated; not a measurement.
{"formula": "Mg2Ga2Al3", "space_group": "C2/m", "property": "plasma frequency and Fermi velocity", "method": {"name": "r²SCAN", "program": "The DFT code and BoltzTraP2 26.3.1", "known_error": "In our tests on 28 metals, its plasma frequencies missed the measured ones by 13% in the median and were mostly too high, most of all in the magnets Fe and FeSn, at 1.7 and 2.6 times the measured."}, "notes": ["BoltzTraP2 interpolated the bands from 3473 irreducible k-points. The sums over the Fermi surface are at 300 K, without spin–orbit coupling. The plasma frequency is Drude's, unscreened. All electrons are taken to have one mean free path λ, which isn't calculated. Correlations that make electrons heavier are left out."], "values": {"plasma_frequency_eV": 6.57, "rms_fermi_velocity_1e5_m_per_s": 10.7, "resistivity_times_mean_free_path_1e-16_ohm_m2": 12.9, "lowest_plasma_frequency_eV": 5.42, "highest_plasma_frequency_eV": 7.57, "resistivity_times_mean_free_path_along_best_axis_1e-16_ohm_m2": 10.0, "resistivity_times_mean_free_path_along_worst_axis_1e-16_ohm_m2": 18.0}, "structure": {"cell": {"a": 9.494, "b": 4.025, "c": 6.678, "beta": 94.78}, "sites": [["Mg", "4i", 0.3816, 0, 0.6767], ["Ga", "4i", 0.0943, 0, 0.6424], ["Al", "2a", 0, 0, 0], ["Al", "4i", 0.3111, 0, 0.1258]], "relaxed_in": "r²SCAN", "starting_structure": "a calculated one from the Alexandria database"}, "ground_state": {"method": "r²SCAN", "program": "dft", "energy_above_hull_meV_per_atom": 47, "magnetic_order": "none"}, "notes_on_the_results": {"notes": ["The plasma frequency is 7.57 eV along b, 6.54 at 3° from a and 5.42 at 3° from the normal to the ab plane, with a root mean square of 6.57. On their own k-mesh, these sums have 0.26 states per eV and atom at the Fermi level.", "The resistivity times λ is 10.0 × 10⁻¹⁶ Ω m² along b, 12.9 at 4° from a and 18.0 at 4° from the normal to the ab plane, with a harmonic mean of 12.9."]}, "run_times": {"this_property": ["r²SCAN single point with band energies, 8 runs (7 atoms, 360 k-points): from 6 s (bands at 164 k-points) to 17 s (bands at 1,736 k-points) on 16 vCPUs, summing to 83 s.", "BoltzTraP2, band interpolation and Boltzmann transport, 3 runs (7 atoms, 4 bands): from 8 s (164 irreducible k-points) to 13 s (1,214 irreducible k-points) on 4 vCPUs, summing to 31 s.", "BoltzTraP2, band interpolation and Boltzmann transport (7 atoms, 4 bands, 3,473 irreducible k-points): 39 s on 32 vCPUs (AMD EPYC).", "Together these used 45 vCPU-minutes."]}}